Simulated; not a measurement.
{"formula": "NaInTiCl6", "space_group": "P312", "property": "electric field gradients and quadrupole couplings", "method": {"name": "r²SCAN+U+rVV10 (U = 1.4 eV on Ti)", "program": "dft", "known_error": "In our tests on 74 crystals, none a known magnet or with a U, 83 quadrupole couplings lay typically 10% from the measured ones, but small ones can be far off, and in four salts with nearly degenerate d orbitals Fe's Mössbauer splittings were mostly 1.6 to 3 times too large."}, "notes": ["The gradients are for atoms at rest. Vzz is the tensor's principal value of largest size. A coupling is the size of eQVzz/h, for the isotope's tabulated quadrupole moment Q (Stone, IAEA, INDC(NDS)-0833, 2021).", "Spin–orbit coupling is left out, which can move the gradients at and beside In. In our tests it moved some heavy elements' by next to nothing, and Bi's in Bi₂Se₃ by over half.", "The remaining notes are on the crystal's structure and ground state.", "In our tests on five chlorides and bromides, the gap in r²SCAN with a U was up to 1.5 eV too narrow."], "values": {"sites": {"Na": {"Vzz_1e21_V_per_m2": 0.3, "asymmetry": 0.0, "isotope": "23Na", "quadrupole_coupling_size_MHz": 0.754, "highest_NQR_line_MHz": 0.377}, "In": {"Vzz_1e21_V_per_m2": -0.173, "asymmetry": 0.0, "isotope": "115In", "quadrupole_coupling_size_MHz": 3.23, "highest_NQR_line_MHz": 0.539}, "Ti": {"Vzz_1e21_V_per_m2": 0.14, "asymmetry": 0.0, "isotope": "49Ti", "quadrupole_coupling_size_MHz": 0.837, "highest_NQR_line_MHz": 0.179}, "Cl": {"Vzz_1e21_V_per_m2": 9.88, "asymmetry": 0.3, "Vzz_axis": "towards a neighbouring Ti", "isotope": "35Cl", "quadrupole_coupling_size_MHz": 19.5, "highest_NQR_line_MHz": 9.91}}}, "structure": {"cell": {"a": 6.758, "c": 6.176}, "sites": [["Na", "1a", 0, 0, 0], ["In", "1d", "1/3", "2/3", 0.5], ["Ti", "1e", "2/3", "1/3", 0], ["Cl", "6l", 0.3745, 0.0586, 0.7767]], "relaxed_in": "r²SCAN+U+rVV10 (U = 1.4 eV on Ti)", "starting_structure": "a calculated one from the Alexandria database"}, "ground_state": {"method": "r²SCAN+U+rVV10", "program": "dft", "energy_above_hull_meV_per_atom": 101, "magnetic_order": "none"}, "notes_on_the_results": {"notes": ["By Löwdin's projections, Cl's p orbital along the axis of Vzz holds 1.70 electrons, and the two across it 1.88 each on average. These counts move charge from anions to cations, so they compare only between sites with like neighbours, and to about 0.03 electron. In our tests an imbalance of under 0.2 electron followed the gradient poorly."]}, "run_times": {"this_property": ["r²SCAN+U+rVV10 single point with electric field gradients (9 atoms, 192 k-points): 33 s on 4 vCPUs (Intel Xeon).", "r²SCAN+U+rVV10 single point (9 atoms, 192 k-points): 56 s on 4 vCPUs (Intel Xeon).", "Together these used 5.9 vCPU-minutes."]}}